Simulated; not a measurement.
{"formula": "CoNi", "space_group": "Cm", "property": "magnetocrystalline anisotropy and orbital moments", "method": {"name": "r²SCAN with spin–orbit coupling, in the projected form, by second variation, summed by tetrahedra, without the spins' canting", "program": "dft", "known_error": "On 20 ferromagnetic metals in our tests, given their measured structures and orders, it had the measured easy direction for 16 and the anisotropy constant within a factor of two for 10, but another order can reverse its sign. r²SCAN has no unique form for spins that can tilt. On 60 random magnets with small cells, in the DFT code but with smearing, older PAW data and coarser k-meshes, the spin–orbit part in its multicollinear form, which we trust less, differed from the projected form's by a median of 21%, and had the other sign for 6."}, "notes": ["The anisotropy field is 2K/M, the magnetic hardness is √(K/μ₀M²), and the bound on the energy product is for a coercivity as large as that field.", "The anisotropy is for 0 K, and includes the dipolar energy. We haven't tested the orbital moments against measurements.", "An element's sites are numbered as they come in the structure.", "The remaining notes are on the crystal's structure and ground state.", "r²SCAN puts the magnetic metals Cr, Fe and Co too low in energy beside many of their compounds, so one that has been made can seem unstable, most of all where that element is among its competing phases.", "r²SCAN can give a metal moments that are too large, or that the real one lacks, and can choose the wrong order."], "structure": {"cell": {"a": 9.128, "b": 2.45, "c": 5.879, "beta": 104.65}, "sites": [["Co", "2a", 0, 0, 0], ["Co", "2a", 0.0575, 0, 0.6164], ["Co", "2a", 0.3896, 0, 0.2806], ["Ni", "2a", 0.3342, 0, 0.6675], ["Ni", "2a", 0.666, 0, 0.3328], ["Ni", "2a", 0.7237, 0, 0.9486]], "relaxed_in": "r²SCAN", "starting_structure": "a calculated one from the Alexandria database"}, "values": {"anisotropy_constant_MJ_per_m3": 0.84, "anisotropy_energy_meV_per_magnetic_atom": 0.055, "easy_axis": "[3 0 −2]", "hard_axis": "b", "direction_is_clear_of_the_k_point_error": true, "anisotropy_field_T": 1.5, "magnetic_hardness_parameter": 0.72, "bound_on_the_energy_product_kJ_per_m3": 408, "spin_magnetisation_T": 1.43, "orbital_moments_μB": {"spins along [3 0 −2]": {"Co1": 0.079, "Co2": 0.083, "Co3": 0.083, "Ni1": 0.046, "Ni2": 0.047, "Ni3": 0.045}, "spins along [0.40 0 1]": {"Co1": 0.076, "Co2": 0.074, "Co3": 0.08, "Ni1": 0.046, "Ni2": 0.045, "Ni3": 0.047}}}, "measured": ["Measured on Co0.5Ni0.5 (alloy, Fm-3m): magnetic anisotropy constant -0.0108 MJ/m³ (293 K, K1; composition in %).", "Measured on Co0.5Ni0.5 (alloy, Fm-3m): saturation moment per atom 1.14 μB.", "Measured on NiCo (Fm-3m): saturation moment per atom 1.2 μB (extrapolated to 0 K and infinite field, magnetic induction).", "Measured on Co0.5Ni0.5 (alloy, fcc, Fm-3m): saturation moment per atom 1.173 μB (298 K)."], "ground_state": {"method": "r²SCAN", "program": "dft", "energy_above_hull_meV_per_atom": 28, "magnetic_order": "ferromagnetic"}, "notes_on_the_results": {"notes": ["Spin–orbit coupling is added to the collinear state by second variation. In r²SCAN the spin moments within atomic spheres are Co1 2.00, Co2 2.00, Co3 1.99, Ni1 0.79, Ni2 0.82, Ni3 0.82 μB. The magnetic atoms are taken to be those of Co1, Co2, Co3, Ni1, Ni2 and Ni3.", "The easiest direction is [3 0 −2]. Spins along [0.40 0 1] cost 0.055 meV per magnetic atom more, and along b, the hardest, 0.084. The barrier between the first two is K = 0.84 MJ/m³, to within about 0.05 from the k-points and how they are summed.", "In meV per magnetic atom, the energy along [0.40 0 1] less that along [3 0 −2] is made of +0.056 from spin–orbit coupling in second variation with smearing, +0.000 from removing the smearing and −0.001 from the dipolar fields between the atoms (without a sample's shape). Half the change in each element's spin–orbit energy is Co +0.049, Ni +0.006. That splits what two elements cause together equally between them, and would add up to the first part if second order were exact.", "Orbital moments are means over a site's atoms, projected on orthogonalised (Löwdin) atomic orbitals, in second variation, and positive where parallel to the atom's spin.", "The dipolar part is summed over the spin density of the run without spin–orbit coupling. It leaves out each atom's field on itself, taking an atom to be all the points that lie nearest to it.", "In its projected form, r²SCAN sees the spin density only along the direction that is being tested, so a tilt of the spins away from that direction has no exchange field. Symmetry lets the spins cant when they lie along some of these directions. The projected form leaves out the energy of that canting, which can exceed the whole anisotropy, and reverse its sign.", "The finest k-mesh has 20,250 points. The directions' energies are summed on it by tetrahedra, which have no smearing but converge more slowly with the k-mesh. The density, the spin and orbital moments and the elements' shares have a Gaussian smearing of 0.1 eV. The PAW data and the cutoff, of 561 eV, are the defaults of the DFT code.", "The remaining notes are on the crystal's structure and ground state.", "The crystal lies 28 meV per atom above another structure of this formula, one from our own calculations in space group Pmma."]}, "run_times": {"this_property": ["r²SCAN single point (6 atoms, 750 k-points, spin-polarised): 36 s on 8 vCPUs (Intel Xeon).", "NumPy and SciPy, dipolar sum over the spin density: 2 s on 8 vCPUs (Intel Xeon).", "r²SCAN single point with force-theorem magnetic anisotropy, continued from the converged state, 2 runs (6 atoms, 750 k-points, spin-polarised): 6.5 min (6,000-point k-mesh for the non-self-consistent bands) and 14 min (20,250-point k-mesh for the non-self-consistent bands) on 8 vCPUs (Intel Xeon).", "Together these used 2.8 vCPU-hours."]}}